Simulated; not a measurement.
{"formula": "C10H16Cl4N6Pd", "space_group": "P-1", "property": "relaxed structure and formation energy", "method": {"name": "r²SCAN+rVV10", "program": "dft", "known_error": "On molecular and organic crystals with hydrogen in our tests, none with a Hubbard U, it put 14 formation energies 0.1 eV per atom below their measured enthalpies, and made volumes 5% too small, on average. Its competing phases and elements may have used any of our builds. Put on one zero, their energies agreed within 0.13 meV per atom in nine of ten, but about one magnetic run in fifty ended in another state."}, "notes": ["The hull is built from a list of measured and predicted phases of these elements, in the same method. Most of those were relaxed by a learned potential and then loosely by DFT, which in a few left the potential's cell as it was.", "In our tests the cohesive energies of 22 transition metals missed by 0.4 eV per atom on average, and a compound carries its elements' errors in proportion.", "The formation energy leaves out zero-point energy, which matters with so much hydrogen, and in our tests those of compounds rich in N–H bonds lay 0.06 to 0.19 eV per atom below their measured enthalpies.", "The cohesive energy is relative to free atoms, and not to free molecules.", "An organic compound can lie far above the hull and still keep, since its bonds change only over high barriers.", "The groups are judged by their atoms' distances, and leave out bonds to metals.", "A label such as C1 counts that element's sites, in the structure's order.", "The formation energy is relative to fcc Pd (ferromagnetic in r²SCAN+rVV10, unlike the real metal; the moments lower that metal by about 10 meV per Pd atom), graphite, N₂ molecules, H₂ molecules and Cl₂ molecules.", "Our list of phases has no other structure of this formula, so none was compared."], "caution": "Some of these results are doubtful; see the notes after them.", "values": {"formation_energy_eV_per_atom": -0.301, "energy_above_hull_meV_per_atom": 160, "cohesive_energy_eV_per_atom": 4.43, "band_gap_eV": 1.43, "gap_is_direct": false, "least_direct_gap_eV": 1.53, "density_g_per_cm3": 1.98, "volume_Å3_per_atom": 10.61, "magnetic_order": "none", "covalent_groups_of_non_metals_per_formula_unit": {"C5H8N3": 2}, "dimensions_of_bonding": 0, "is_polar": false, "nearest_neighbours_Å": {"N–H": 1.01, "C–H": 1.08, "C–N": 1.34, "H–Cl": 2.3, "Pd–Cl": 2.31}, "neighbours": {"Pd": "4 Cl (2 at 2.31 and 2 at 2.32 Å) [PdCl₄ square]", "C1, C2 and C4": "1 H at 1.08 Å and 2 C at 1.38 to 1.40 Å (C–C–C 118 to 122°)", "C3 and C5": "2 N at 1.34 to 1.36 Å and 1 C at 1.39 to 1.40 Å", "N1 and N3": "2 H at 1.01 Å (117° apart) and 1 C at 1.34 Å", "N2": "1 H at 1.02 Å and 2 C at 1.36 Å (C–N–C 124°)", "H1, H4 and H5": "1 N at 1.01 to 1.02 Å, facing 1 Cl at 2.30 to 2.46 Å (N–H···Cl 143 to 156°)", "H2, H3 and H8": "1 C at 1.08 Å", "H6 and H7": "1 N at 1.01 Å, facing 1 Cl at 2.52 to 2.56 Å (N–H···Cl 137 to 140°)", "Cl1": "1 H at 2.30 Å (bonded to another atom) and 1 Pd at 2.31 Å", "Cl2": "1 Pd at 2.32 Å"}, "lowest_mixture_of_other_formulas": [{"formula": "NH4Cl", "space_group": "P-43m", "share_of_atoms": 0.649, "formation_energy_eV_per_atom": -0.706, "structure_is_from": "the Materials Project"}, {"formula": "C", "share_of_atoms": 0.27}, {"formula": "N2", "space_group": "P4_2/mnm", "share_of_atoms": 0.054, "formation_energy_eV_per_atom": -0.047, "structure_is_from": "the Materials Project"}, {"formula": "Pd", "share_of_atoms": 0.027}], "energy_above_that_mixture_meV_per_atom": 160}, "measured": ["Measured at 110 K: a = 6.900 Å, b = 7.898 Å, c = 8.025 Å, α = 103.30°, β = 104.07° and γ = 92.42° (Ranjbar et al., Zeitschrift für Kristallographie - New Crystal Structures 218, 75, 2003; COD 8100262). The relaxed volume is 4.4% smaller. In the measured cell, the relaxed fractional coordinates put every atom but H within 0.11 Å of its measured place, and every H within 0.28 Å. A measured place of H is often rough, above all where it was found with X-rays, which hardly see H and put it too near the atom that it is bonded to.", "Measured: volume 11.10 Å³/atom (110 K, diffraction)."], "structure": {"cell": {"a": 6.794, "b": 7.839, "c": 7.812, "alpha": 101.6, "beta": 104.5, "gamma": 92.65}, "sites": [["Pd", "1a", 0, 0, 0], ["C", "2i", 0.2472, 0.2912, 0.4994], ["C", "2i", 0.2551, 0.4384, 0.6338], ["C", "2i", 0.3923, 0.7197, 0.3986], ["C", "2i", 0.4208, 0.2113, 0.4791], ["C", "2i", 0.4447, 0.5088, 0.7521], ["N", "2i", 0.2123, 0.7811, 0.4042], ["N", "2i", 0.3885, 0.5756, 0.2664], ["N", "2i", 0.474, 0.6531, 0.8835], ["H", "2i", 0.0937, 0.7565, 0.2912], ["H", "2i", 0.101, 0.2363, 0.4058], ["H", "2i", 0.1209, 0.5023, 0.6489], ["H", "2i", 0.2114, 0.8872, 0.5018], ["H", "2i", 0.2503, 0.5202, 0.1821], ["H", "2i", 0.3569, 0.7273, 0.8882], ["H", "2i", 0.3842, 0.2895, 0.0468], ["H", "2i", 0.4149, 0.0988, 0.3713], ["Cl", "2i", 0.0093, 0.7006, 0.9582], ["Cl", "2i", 0.2153, 0.0157, 0.8149]], "relaxed_in": "r²SCAN+rVV10", "before_relaxation": {"source": "a measured one from the Crystallography Open Database", "space_group": "P-1", "cell": {"a": 6.9, "b": 7.898, "c": 8.025, "alpha": 103.3, "beta": 104.07, "gamma": 92.42}, "sites": [["Pd", "1a", 0, 0, 0], ["C", "2i", 0.2624, 0.2975, 0.5029], ["C", "2i", 0.2678, 0.4442, 0.6363], ["C", "2i", 0.3837, 0.7165, 0.3936], ["C", "2i", 0.4334, 0.2165, 0.482], ["C", "2i", 0.4538, 0.5129, 0.7562], ["N", "2i", 0.2075, 0.7794, 0.4], ["N", "2i", 0.3837, 0.5728, 0.2629], ["N", "2i", 0.4816, 0.6575, 0.889], ["H", "2i", 0.118, 0.764, 0.321], ["H", "2i", 0.1395, 0.2506, 0.4234], ["H", "2i", 0.1514, 0.4964, 0.6465], ["H", "2i", 0.22, 0.881, 0.484], ["H", "2i", 0.266, 0.533, 0.185], ["H", "2i", 0.388, 0.731, 0.898], ["H", "2i", 0.411, 0.295, 0.065], ["H", "2i", 0.4262, 0.1204, 0.3877], ["Cl", "2i", 0.0147, 0.7018, 0.957], ["Cl", "2i", 0.2027, 0.0119, 0.8112]]}}, "notes_on_the_results": {"notes": ["DFT reaches this structure both by itself and after a learned potential has taken the relaxation's first steps. No distortion of lower symmetry was looked for, except any that an order of spins or orbitals brings, so the crystal may be unstable against one.", "The strongest bonds, judged by their lengths, form separate C₅H₈N₃ and PdCl₄ groups, and the shortest contact between those is H–Cl at 2.30 Å. Between atoms other than H it is N–Cl at 3.26 Å.", "No moments survive from a start with parallel spins.", "Holding a net 2 μB per Pd in place of 0 costs 1.7 eV with no atom moved, so that wasn't relaxed.", "The band gap is indirect, from the zone-boundary point k = (0, 0.5, 0) to the zone-boundary point k = (0, 0, 0.5). The least direct gap lies at the zone-boundary point k = (0, 0, 0.5). Here k is in the reciprocal axes of the conventional cell.", "In our tests on crystals of molecules, so narrow a gap in r²SCAN+rVV10 was typically 25 to 40% narrower than HSE06's."]}, "run_times": {"relaxation_and_ground_state": ["The learned potential PET-MAD, first guess at the structure, which DFT may not use (37 atoms): 42 s on 4 vCPUs (AMD EPYC).", "r²SCAN+rVV10 single point, 3 runs (37 atoms, spin-polarised): from 13 s (36 k-points) to 37 s (112 k-points) on 16 vCPUs (AMD EPYC), summing to 69 s.", "r²SCAN+rVV10 relaxation, 5 runs (37 atoms): from 8 s (36 k-points, 2 steps) to 46 s (36 k-points, 13 steps) on 16 vCPUs (AMD EPYC), summing to 96 s.", "r²SCAN+rVV10 single point with band energies, 2 runs (37 atoms, 36 k-points): 16 s (bands at 104 k-points) and 19 s (bands at 54 k-points) on 16 vCPUs (AMD EPYC).", "Together these used 56 vCPU-minutes."]}}